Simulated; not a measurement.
{"formula": "Pt2AgAu", "space_group": "R-3m", "property": "orbital make-up of the electronic states", "method": {"name": "r²SCAN, with Löwdin's projections of the states", "program": "our DFT code", "known_error": "In our tests on 61 crystals, our DFT code and VASP agreed within 0.05 eV on a centre and 1 point on a share nine times in ten, but another choice of orbitals often changes a share by 10 to 60% of itself, and typically moves a centre by 0.1 eV, or by 0.3 for an early metal's d and 0.7 for a metal's p."}, "notes": ["Our DFT code projects the states on free atoms' orbitals, made orthogonal by Löwdin's method, and our own script averages over energy, so counts and shares are approximate.", "A shell's centre is the mean energy of the middle 80% of its filled states, over all its element's atoms, and its marks are the means around their 10% and 90% points. Its count includes its share of the bonds, so a formally empty shell has one too.", "Energies are from the Fermi level, and states are counted down to −12 eV. A shell may have gaps between its marks, so its centre is a mean and needn't be a level. Weight in a distant band can pull a mark far out, and the centre too.", "Densities of states are of both spins, and are converged to about 5%, except beside narrow peaks and in dips. Those at the Fermi level are averaged over about 0.1 eV, so beside a steep edge they take in its tail.", "The rest of the states lies in shells that aren't named, such as most elements' outer s, or in no orbital, as between the atoms. Most metals' empty p shells aren't projected on, so their neighbours' counts and shares take in part of that weight.", "These states are calculated without spin–orbit coupling, which would split Au 5d and Pt 5d."], "caution": "The crystal's structure or ground state is in some doubt; see the notes after the results.", "values": {"filled_shells": {"Pt 5d": {"electrons_per_atom": 9.1, "centre_eV": -2.78, "lower_mark_eV": -5.5, "upper_mark_eV": -0.7}, "Ag 4d": {"electrons_per_atom": 9.8, "centre_eV": -4.41, "lower_mark_eV": -5.9, "upper_mark_eV": -2.3}, "Au 5d": {"electrons_per_atom": 9.7, "centre_eV": -4.19, "lower_mark_eV": -6.4, "upper_mark_eV": -1.5}}, "states_at_the_fermi_level_per_eV_per_atom": 0.42, "mean_states_per_eV_per_atom_in_ranges_from_the_fermi_level": {"−1.5 to 0 eV": 1.15, "−0.3 to 0 eV": 0.44, "0 to 0.3 eV": 0.41, "0 to 1.5 eV": 0.33}, "shares_at_the_fermi_level_percent": {"Pt 5d": 71, "Au 5d": 5, "Ag 4d": 3, "the rest": 22}, "states_at_the_fermi_level_per_eV_per_atom_of_its_element": {"Pt 5d": 0.59, "Ag 4d": 0.045, "Au 5d": 0.081}}, "structure": {"cell": {"a": 2.803, "c": 28.529}, "sites": [["Pt", "6c", 0, 0, 0.2506], ["Ag", "3a", 0, 0, 0], ["Au", "3b", 0, 0, 0.5]], "relaxed_in": "r²SCAN", "starting_structure": "a calculated one from the Alexandria database"}, "ground_state": {"method": "r²SCAN", "program": "our DFT code", "energy_above_hull_meV_per_atom": 20, "magnetic_order": "none"}, "notes_on_the_results": {"notes": ["Within 1.5 eV of the Fermi level the density of states, per eV and atom and averaged over about 0.1 eV, is highest (1.81) at −0.80 eV. Within 1.5 eV of the Fermi level it is lowest (0.28) at +1.45 eV.", "The remaining notes are on the crystal's structure and ground state.", "Another structure of this formula, one from our own calculations in space group P2/m, lies 20 meV per atom below the crystal."]}, "run_times": {"this_property": ["Our DFT code, r²SCAN single point with density of states (4 atoms, 15×15×15 k-mesh, 27×27×27 k-mesh for the density of states): 19 s on 16 vCPUs (AMD EPYC)."]}}